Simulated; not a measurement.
{"formula": "La6Ge2SeS3", "space_group": "C2/m", "property": "plasma frequency and Fermi velocity", "method": {"name": "r²SCAN+rVV10", "program": "The DFT code and BoltzTraP2 26.3.1", "known_error": "In our tests on 28 metals, its plasma frequencies missed the measured ones by 13% in the median and were mostly too high, most of all in the magnets Fe and FeSn, at 1.7 and 2.6 times the measured."}, "notes": ["BoltzTraP2 interpolated the bands from 1217 irreducible k-points. The sums over the Fermi surface are at 300 K, without spin–orbit coupling. The plasma frequency is Drude's, unscreened. All electrons are taken to have one mean free path λ, which isn't calculated. Correlations that make electrons heavier are left out."], "values": {"plasma_frequency_eV": 3.19, "rms_fermi_velocity_1e5_m_per_s": 5.72, "resistivity_times_mean_free_path_1e-16_ohm_m2": 28.4, "lowest_plasma_frequency_eV": 3.13, "highest_plasma_frequency_eV": 3.25, "resistivity_times_mean_free_path_along_best_axis_1e-16_ohm_m2": 27.7, "resistivity_times_mean_free_path_along_worst_axis_1e-16_ohm_m2": 29.0}, "structure": {"cell": {"a": 18.586, "b": 4.296, "c": 8.525, "beta": 102.57}, "sites": [["La", "4i", 0.1668, 0, 0.5835], ["La", "4i", 0.1692, 0, 0.0858], ["La", "4i", 0.499, 0, 0.7419], ["Ge", "4i", 0.3353, 0, 0.6705], ["Se", "2a", 0, 0, 0], ["S", "2c", 0, 0, 0.5], ["S", "4i", 0.3346, 0, 0.1656]], "relaxed_in": "r²SCAN+rVV10", "starting_structure": "a calculated one from the Alexandria database"}, "ground_state": {"method": "r²SCAN+rVV10", "program": "dft", "energy_above_hull_meV_per_atom": 24, "magnetic_order": "none"}, "notes_on_the_results": {"notes": ["The plasma frequency is 3.25 eV at 2° from the normal to the bc plane, 3.20 at 2° from c and 3.13 along b, with a root mean square of 3.19. On their own k-mesh, these sums have 0.33 states per eV and atom at the Fermi level.", "The resistivity times λ is 27.7 × 10⁻¹⁶ Ω m² at 16° from [101], 28.6 along b and 29.0 at 26° from [10−1], with a harmonic mean of 28.4."]}, "run_times": {"this_property": ["r²SCAN+rVV10 single point with band energies, 7 runs (12 atoms, 162 k-points): from 18 s (bands at 69 k-points) to 76 s (bands at 1,217 k-points) on 16 vCPUs (AMD EPYC), summing to 4.0 min.", "BoltzTraP2, band interpolation and Boltzmann transport, 4 runs (12 atoms): from 3 s (3 bands, 69 irreducible k-points) to 9 s (4 bands, 1,217 irreducible k-points) on 4 vCPUs (AMD EPYC), summing to 19 s.", "Together these used 65 vCPU-minutes."]}}